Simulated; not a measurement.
{"formula": "KRaBiO4", "space_group": "I4mm", "property": "relaxed structure and formation energy", "method": {"name": "r²SCAN", "program": "dft", "known_error": "On oxides and halides in our tests, it missed measured formation enthalpies by 0.07 eV per atom and volumes by 1% on average."}, "notes": ["A learned potential took the relaxation's first steps, and DFT finished it. No distortion of lower symmetry was looked for, except any that an order of spins or orbitals brings, so the crystal may be unstable against one.", "The values with spin–orbit coupling rest on a further run, with no atom moved. All the others leave it out. In our tests on four compounds of Pb, formation energies lay 0.12 eV per atom below measured enthalpies on average without the coupling, and 0.03 below with it.", "The hull is built from a list of measured and predicted phases of these elements, in the same method. Most of those were relaxed by a learned potential and then loosely by DFT, which in a few left the potential's cell as it was.", "Without spin–orbit coupling, which lowers free atoms of Tl, Pb, Bi and Po, the cohesive energy is too high.", "A label such as O1 counts that element's sites, in the structure's order.", "The formation energy is relative to bcc K, bcc Ra, rhombohedral Bi and O₂ molecules.", "Our list of phases has no other structure of this formula, so none was compared.", "Nearly all the compounds of Ra from which the hull is built are copies of like elements' compounds, so a missing competing phase is likelier than usual.", "Radium has no stable isotope, so this crystal is radioactive.", "The gap in r²SCAN is typically 20 to 30% too narrow, by our tests."], "values": {"formation_energy_eV_per_atom": -1.786, "energy_above_hull_meV_per_atom": 0, "cohesive_energy_eV_per_atom": 4.07, "band_gap_eV": 1.4, "gap_is_direct": false, "least_direct_gap_eV": 1.8, "density_g_per_cm3": 7.19, "volume_Å3_per_atom": 17.74, "magnetic_order": "none", "formation_energy_with_spin_orbit_eV_per_atom": -1.72, "band_gap_with_spin_orbit_eV": 1.39, "least_direct_gap_with_spin_orbit_eV": 1.71, "dimensions_of_bonding": 3, "is_polar": true, "nearest_neighbours_Å": {"Bi–O": 2.02, "Ra–O": 2.64, "K–O": 2.8}, "neighbours": {"K": "9 O (1 at 2.80, 4 at 2.96 and 4 at 3.03 Å)", "Ra": "9 O (1 at 2.64, 4 at 2.91 and 4 at 3.03 Å)", "Bi": "6 O (1 at 2.02, 1 at 2.08 and 4 at 2.14 Å) [BiO₆ octahedron, angles 86 to 94°]", "O1": "1 Bi at 2.02 Å, 1 Ra at 2.64 Å and 4 K at 3.03 Å", "O2": "1 Bi at 2.08 Å, 1 K at 2.80 Å and 4 Ra at 3.03 Å", "O3": "2 Bi at 2.14 Å (172° apart), 2 Ra at 2.91 Å and 2 K at 2.96 Å"}, "shortest_distances_of_other_pairs_Å": {"K–Bi": 3.57, "Ra–Bi": 3.69}, "lowest_mixture_of_other_formulas": [{"formula": "KRa2Bi2O7", "space_group": "I4mm", "share_of_atoms": 0.686, "formation_energy_eV_per_atom": -1.85, "structure_is_by_analogy": true}, {"formula": "K3BiO4", "space_group": "P-1", "share_of_atoms": 0.229, "formation_energy_eV_per_atom": -1.434, "structure_is_from": "the Materials Project"}, {"formula": "RaO2", "space_group": "I4/mmm", "share_of_atoms": 0.086, "formation_energy_eV_per_atom": -1.966, "structure_is_by_analogy": true}], "energy_above_that_mixture_meV_per_atom": -21}, "structure": {"cell": {"a": 4.279, "c": 13.565}, "sites": [["K", "2a", 0, 0, 0], ["Ra", "2a", 0, 0, 0.2964], ["Bi", "2a", 0, 0, 0.6401], ["O", "2a", 0, 0, 0.4912], ["O", "2a", 0, 0, 0.7934], ["O", "4b", 0, 0.5, 0.1506]], "relaxed_in": "r²SCAN", "before_relaxation": {"source": "a guess, made by putting other elements into another crystal's structure, with its cell estimated from like compounds, by learned potentials and a fit to DFT's volumes", "space_group": "I4mm", "cell": {"a": 4.292, "c": 13.58}, "sites": [["K", "2a", 0, 0, 0], ["Ra", "2a", 0, 0, 0.2938], ["Bi", "2a", 0, 0, 0.6367], ["O", "2a", 0, 0, 0.4867], ["O", "2a", 0, 0, 0.7924], ["O", "4b", 0, 0.5, 0.1512]]}}, "notes_on_the_results": {"notes": ["Through its 9 O, Ra shares faces with 4 Ra and 4 Bi, and corners with 4 Ra and 1 Bi. Through its 6 O, Bi shares faces with 4 Ra, and corners with 1 Ra and 4 Bi (Bi–O–Bi 172°). That count leaves out K.", "The relaxed crystal is itself among the listed phases, one built by analogy with a form of KBaBiO₄.", "No moments survive from a start with parallel spins.", "The band gap is indirect, from a point near k = (0.44, 0, 0) to Γ. The least direct gap lies at Γ. Here k is in the reciprocal axes of the conventional cell."]}, "run_times": {"relaxation_and_ground_state": ["The learned potential PET-MAD, first guess at the structure, which DFT may not use (7 atoms): 18 s on 4 vCPUs (AMD EPYC).", "r²SCAN single point, 3 runs (7 atoms): from 4 s (75 k-points) to 14 s (72 k-points, spin-polarised) on 4 vCPUs (AMD EPYC), summing to 26 s.", "r²SCAN relaxation (7 atoms, 72 k-points, 7 steps): 21 s on 4 vCPUs (AMD EPYC).", "r²SCAN single point with band energies, 2 runs (7 atoms, 72 k-points): 6 s (bands at 14 k-points) and 7 s (bands at 54 k-points) on 4 vCPUs (AMD EPYC).", "r²SCAN+SOC single point with band energies (7 atoms, 75 k-points, bands at 9 k-points): 26 s on 4 vCPUs (AMD EPYC).", "Together these used 6.9 vCPU-minutes."]}}